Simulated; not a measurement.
{"formula": "MnIn2O5", "space_group": "Pnma", "property": "band gap", "method": {"name": "HSE06, without phonons or spin–orbit coupling", "program": "dft", "known_error": "In our tests on 44 magnetic insulators of 3d metals, HSE06 missed the measured gap, mostly an edge of absorption, by 0.7 eV on average, and was usually too wide."}, "notes": ["Excitations within a partly filled d shell can absorb light far below this gap.", "HSE06 with spin–orbit coupling isn't set up here for magnets.", "Spin–orbit coupling, which is left out, may change this gap.", "The remaining notes are on the crystal's structure and ground state.", "r²SCAN+U can choose the wrong magnetic order, or give one to a crystal that really has none."], "structure": {"cell": {"a": 7.084, "b": 3.539, "c": 14.528}, "sites": [["Mn", "4c", 0.0968, 0.25, 0.0712], ["In", "4c", 0.0991, 0.25, 0.4165], ["In", "4c", 0.177, 0.25, 0.7562], ["O", "4c", 0.238, 0.25, 0.1757], ["O", "4c", 0.3379, 0.25, 0.0043], ["O", "4c", 0.3751, 0.25, 0.3509], ["O", "4c", 0.432, 0.25, 0.5452], ["O", "4c", 0.4383, 0.25, 0.8264]], "relaxed_in": "r²SCAN+U (U = 1.7 eV on Mn)", "starting_structure": "a calculated one from the Alexandria database"}, "values": {"band_gap_eV": 2.63, "gap_type": "direct", "valence_top_at": "Γ", "conduction_bottom_at": "Γ", "least_direct_gap_eV": 2.63, "band_gap_with_spin_orbit_eV": null, "sizes_of_the_largest_moments_within_atomic_spheres_μB": {"Mn": 2.56}}, "ground_state": {"method": "r²SCAN+U", "program": "dft", "energy_above_hull_meV_per_atom": 36, "band_gap_eV": 1.59, "magnetic_order": "antiferromagnetic"}, "run_times": {"this_property": ["HSE06 single point with band energies (32 atoms, 24 k-points, bands at 4 k-points, spin-polarised): 1.7 min on 16 vCPUs (AMD EPYC)."]}}